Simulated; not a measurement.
{"formula": "La2Rh3Ge", "space_group": "R-3m", "property": "optical response and colour of a metal", "method": {"name": "r²SCAN", "program": "dft", "known_error": "In our tests on 21 metals, its reflectance near 633 nm missed the measured one by 4 percentage points in the median, but by 19 to 28 in copper, TiN and AuAl₂, and in an earlier test by 38 in VN."}, "notes": ["The spectrum is that of independent particles, without local fields or spin–orbit coupling. The free electrons' damping isn't calculated, but taken as 0.1 eV. The transitions between bands are smeared by 0.1 eV, and their lifetimes, which would smooth peaks and dips, are left out.", "A reflectance is a flat surface's at normal incidence, and the colour is that of its mirror reflection in daylight. They and ε are means over polarisations. The film is free-standing and has that mean ε, and the sunlight is AM1.5G. The sphere is far smaller than the wavelength, and a value for a range is a mean over photon energy.", "r²SCAN misplaces the f levels of La, so the transitions from or to them are unreliable.", "The lowest plasmon is taken as the first energy at which ε₁ rises through zero with an ε₂ under 2, or under 5 if that zero is sharp. The strongest peak of energy loss can lie far higher. Over 8 eV ε₁ often grazes zero, so the plasmon can be many eV wide, and another zero could have counted. Its energy hasn't been tested against measurement."], "structure": {"cell": {"a": 5.73, "c": 12.011}, "sites": [["La", "6c", 0, 0, 0.3681], ["Rh", "9d", 0.5, 0, 0.5], ["Ge", "3a", 0, 0, 0]], "relaxed_in": "r²SCAN", "starting_structure": "a calculated one from the Open Quantum Materials Database"}, "values": {"unscreened_plasma_energy_of_free_electrons_eV": 4.4, "least_unscreened_plasma_energy_over_polarisations_eV": 3.95, "polarisation_of_plasmon_and_onset": "along c", "lowest_plasmon_eV": 12.71, "interband_onset_eV": null, "reflectance_percent": {"450 nm": 49, "550 nm": 53, "633 nm": 55, "650 nm": 56}, "permittivity_at_633_nm": {"ε1": -0.05, "ε2": 22}, "interband_ε2": {"0.5 eV": 39, "0.75 eV": 35, "1 eV": 37, "1.25 eV": 31, "1.5 eV": 28, "2 eV": 21, "3 eV": 16, "5 eV": 11}, "plasmonic_quality_−ε1/ε2_at_633_nm": 0.0, "colour_CIELAB": {"L*": 78, "a*": 1, "b*": 3, "C*": 3}, "sunlight_absorbed_by_an_opaque_piece_percent": 43, "daylight_through_a_10_nm_film_percent": 23, "width_of_hyperbolic_range_eV": 0.0, "absorption_of_a_small_sphere_in_water_um2_per_um3": {"400 to 700 nm": 14, "700 to 1350 nm": 4.7}, "mean_interband_ε2_from_800_to_2500_nm": 34}, "ground_state": {"method": "r²SCAN", "program": "dft", "energy_above_hull_meV_per_atom": 16, "magnetic_order": "none"}, "notes_on_the_results": {"notes": ["The free electrons' plasma energy is 4.40 eV (3.9 across c and 5.2 along c). The plasmon is given for light polarised along c, where the crystal conducts best. That polarisation's ε₁ first rises through zero at 1.90 eV, but with an ε₂ of 18 that is too damped to count as a plasmon. The lowest zero that is sharp, or has little loss, is the plasmon at 12.71 eV.", "Up to 8 eV, the mean ε₂ of the transitions between bands has a local peak of 40 at 0.5 eV. For light polarised along c, the ε₂ of the transitions between bands is already over 1 at 0.3 eV, the lowest energy that is looked at, so no onset is given. A clear window, in which it stays under 1 just above the plasmon, is looked for only where the plasmon lies under 5 eV.", "At 633 nm, by axis, ε is −0.63 + 24i across c and 1.1 + 17i along c. Depending on the polarisation, it reflects 57% across c and 50% along c, a contrast of 7 points.", "The absorption of a small sphere of it in water has no strong, clear peak between 0.5 and 5 eV, but rises to 50 μm² per μm³ by 5 eV. The sphere's plasmon needs ε₁ near −3.5 and a small ε₂.", "From 0.70 eV to 1.89 eV, ε₁ is negative for one polarisation and positive for another, and that is the widest of several such stretches. But to count as hyperbolic it has to be larger in size than ε₂ in both, and no such range is 0.05 eV wide. Within that stretch it comes nearest at 1.36 eV, where ε is 7.1 + 30i across c and −10 + 31i along c."]}, "run_times": {"this_property": ["r²SCAN single point with independent-particle optics (6 atoms, 676 k-points, 338-point k-mesh for the optics, 118 bands, k·p interpolation between the k-points): 76 s on 4 vCPUs (AMD EPYC)."]}}